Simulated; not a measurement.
{"formula": "YNiC2", "space_group": "Amm2", "property": "surface energy and work function", "of": {"face": "(1 0 0)", "termination": "half a plane of Y, with NiC2 at 1.81 Å beneath it as cut"}, "method": {"name": "r²SCAN on a slab", "program": "dft", "known_error": "In our r²SCAN tests, work functions were 0.2 eV too low on average and up to 0.7 (37 faces of 16 crystals), and five elements' mean surface energies within 21% of measurement; compounds' are untested."}, "notes": ["The slab has no spin, so any moment that Ni would take up at the face is left out.", "The surface stress is rough: in our test on one face of a metal, it went from 0.8 to 1.9 N/m with the mesh and the thickness.", "The cut leaves half of one plane on each side, and a face that ends in a whole plane can have very different values.", "The cut breaks 29.8 Y–C (2.64 to 2.67 Å) and 22.4 Y–Ni (2.95 Å) bonds per nm², for the two new faces together.", "The slab is bare and stoichiometric. A learned potential (PET-OMat) chose its cut and starting positions, from which r²SCAN relaxed it. A reconstruction may have been missed, and no other thickness was tried."], "values": {"surface_energy_J_per_m2": 1.98, "work_function_eV": 3.15, "tensile_surface_stress_averaged_over_directions_N_per_m": 0.4, "outer_atoms_move_out_from_slab_middle_A": {"Y": -0.24}}, "structure": {"cell": {"a": 3.613, "b": 4.484, "c": 5.979}, "sites": [["Y", "2a", 0, 0, 0], ["Ni", "2b", 0.5, 0, 0.3902], ["C", "4e", 0.5, 0.1524, 0.7001]], "relaxed_in": "r²SCAN", "starting_structure": "a calculated one from the Materials Project", "slab": {"atoms": 32, "thickness_A": 14.5, "surface_cell": {"a": 3.74, "b": 7.36, "gamma": 102.9}}}, "ground_state": {"method": "r²SCAN", "program": "dft", "energy_above_hull_meV_per_atom": 0, "magnetic_order": "none"}, "notes_on_the_results": {"notes": ["Another cut of this face gives 1.89 J/m², as the mean of its two sides."]}, "run_times": {"this_property": ["The learned potential PET-OMat, first guess at the structure, which DFT may not use (4 atoms): 7 s on 4 vCPUs (AMD EPYC).", "The learned potential PET-OMat, screening and relaxations of candidate slabs, 3 runs (at most 112 atoms): from 35 s (1 face) to 2.4 min (12 faces) on 16 vCPUs (AMD EPYC), summing to 3.8 min.", "r²SCAN relaxation in a fixed cell, 5 runs (cell with vacuum): from 32 s (16 atoms, 100 k-points, 6 steps) to 2.3 min (32 atoms, 50 k-points, 5 steps) on 16 vCPUs, summing to 5.4 min.", "r²SCAN single point, 7 runs: from 19 s (8 atoms, 2,160 k-points) to 1.7 min (32 atoms, 120 k-points, cell with vacuum) on 16 vCPUs (AMD EPYC), summing to 5.8 min.", "r²SCAN single point, 3 runs (4 atoms): from 22 s (4,050 k-points) to 80 s (4,290 k-points) on 4 vCPUs (AMD EPYC), summing to 2.4 min.", "Together these used 4.2 vCPU-hours.", "These runs were for 5 cuts of its faces together."]}}